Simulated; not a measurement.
{"formula": "MnNbTe5", "space_group": "Cmcm", "property": "band gap", "method": {"name": "HSE06, without phonons or spin–orbit coupling", "program": "dft", "known_error": "In our tests HSE06 left no gap in two magnets that are measured to have one of about 1 eV or more."}, "notes": ["The calculation keeps the crystal's symmetry, so it could miss a gap that needs orbitals or charges to order, or atoms to pair.", "The remaining notes are on the crystal's structure and ground state.", "A non-collinear magnetic order, of which none was calculated, may be lower.", "r²SCAN+rVV10 can give a metal moments that are too large, or that the real one lacks, and can choose the wrong order."], "caution": "The crystal's structure or ground state is in some doubt; see the notes after the results.", "structure": {"cell": {"a": 3.707, "b": 13.635, "c": 15.464}, "sites": [["Mn", "4a", 0, 0, 0], ["Nb", "4c", 0, 0.4883, 0.25], ["Te", "4c", 0, 0.8317, 0.25], ["Te", "8f", 0, 0.1013, 0.1476], ["Te", "8f", 0, 0.386, 0.0785]], "relaxed_in": "r²SCAN+rVV10", "starting_structure": "a guess, made by putting other elements into another crystal's structure, and relaxing or resizing it with learned potentials"}, "values": {"band_gap_eV": 0.0}, "ground_state": {"method": "r²SCAN+rVV10", "program": "dft", "energy_above_hull_meV_per_atom": 30, "band_gap_eV": 0.0, "band_gap_with_spin_orbit_eV": 0.0, "magnetic_order": "antiferromagnetic"}, "notes_on_the_results": {"notes": ["The remaining notes are on the crystal's structure and ground state.", "Another structure of this formula, one built by analogy with a form of CrNbSe₅, in space group P2_1/m, lies 17 meV per atom below the crystal."]}, "run_times": {"this_property": ["HSE06 single point with band energies, 2 runs (28 atoms, 12 k-points, bands at 8 k-points, spin-polarised): 3.2 to 5.4 min each on 32 vCPUs (Intel Xeon).", "PBEsol+U single point, 2 runs (28 atoms, 4 k-points, spin-polarised): 27 to 50 s each on 4 vCPUs (Intel Xeon).", "PBEsol+U search for the lowest filling of the orbitals (28 atoms, 4 k-points, spin-polarised, light settings): 77 s on 16 vCPUs (AMD EPYC).", "Together these used 5.0 vCPU-hours."]}}